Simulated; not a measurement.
{"formula": "SrSn3Se4", "space_group": "Cmmm", "property": "optical response and colour of a metal", "method": {"name": "r²SCAN+rVV10", "program": "dft", "known_error": "In our tests on 21 metals, its reflectance near 633 nm missed the measured one by 4 percentage points in the median, but by 19 to 28 in copper, TiN and AuAl₂, and in an earlier test by 38 in VN."}, "notes": ["The spectrum is that of independent particles, without local fields or spin–orbit coupling. The free electrons' damping isn't calculated, but taken as 0.1 eV. The transitions between bands are smeared by 0.1 eV, and their lifetimes, which would smooth peaks and dips, are left out.", "A reflectance is a flat surface's at normal incidence, and the colour is that of its mirror reflection in daylight. They and ε are means over polarisations. The film is free-standing and has that mean ε, and the sunlight is AM1.5G. The sphere is far smaller than the wavelength, and a value for a range is a mean over photon energy.", "The remaining notes are on the crystal's structure and ground state.", "The ground state's two gaps alone don't show whether spin–orbit coupling has inverted the bands."], "caution": "Some of these results are doubtful; see the notes after them.", "structure": {"cell": {"a": 8.596, "b": 12.148, "c": 4.289}, "sites": [["Sr", "2a", 0, 0, 0], ["Sn", "2b", 0.5, 0, 0], ["Sn", "4f", 0.25, 0.25, 0.5], ["Se", "4h", 0.2542, 0, 0.5], ["Se", "4i", 0, 0.2523, 0]], "relaxed_in": "r²SCAN+rVV10", "starting_structure": "a calculated one from the Alexandria database"}, "values": {"unscreened_plasma_energy_of_free_electrons_eV": null, "polarisation_of_plasmon_and_onset": "none, as they are those of the mean ε", "lowest_plasmon_eV": null, "interband_onset_eV": null, "reflectance_percent": {"450 nm": 48, "550 nm": 48, "633 nm": 45, "650 nm": 45}, "permittivity_at_633_nm": {"ε1": 16, "ε2": 15}, "interband_ε2": {"0.5 eV": 4.2, "0.75 eV": 5.0, "1 eV": 6.6, "1.25 eV": 9.2, "1.5 eV": 13, "2 eV": 16, "3 eV": 18, "5 eV": 8.0}, "colour_CIELAB": {"L*": 74, "a*": -2, "b*": 0, "C*": 2}, "sunlight_absorbed_by_an_opaque_piece_percent": 55, "daylight_through_a_10_nm_film_percent": 23, "width_of_hyperbolic_range_eV": 0.0, "absorption_of_a_small_sphere_in_water_um2_per_um3": {"400 to 700 nm": 9.4, "700 to 1350 nm": 2.3}, "mean_interband_ε2_from_800_to_2500_nm": 7.6}, "ground_state": {"method": "r²SCAN+rVV10", "program": "dft", "energy_above_hull_meV_per_atom": 63, "magnetic_order": "none"}, "notes_on_the_results": {"notes": ["In this method it is a semimetal, whose few free carriers depend on how the Fermi level is smeared. Their plasma energy comes out about 0.2 eV (0.2 along a, 0.1 along b and 0.2 along c), which is too rough to count as a value, and the plasmon gets none either.", "Up to 8 eV, the mean ε₂ of the transitions between bands has a local peak of 20 at 2.4 eV. It is already over 1 at 0.3 eV, the lowest energy that is looked at, so no onset is given.", "The absorption of a small sphere of it in water has no strong, clear peak between 0.5 and 5 eV, but rises to 67 μm² per μm³ by 5 eV. The sphere's plasmon needs ε₁ near −3.5 and a small ε₂.", "From 3.50 eV to 3.75 eV, ε₁ is negative for one polarisation and positive for another, and that is the widest of several such stretches. But to count as hyperbolic it has to be larger in size than ε₂ in both, and no such range is 0.05 eV wide. Within that stretch it comes nearest at 3.64 eV, where ε is 1.2 + 13i along a, −0.57 + 16i along b and −1.5 + 16i along c.", "The remaining notes are on the crystal's structure and ground state.", "Another structure of this formula, one from OQMD in space group Pm, lies 32 meV per atom below the crystal.", "The ground state's bands, in r²SCAN+rVV10, touch or overlap only slightly, and that functional can close a real gap."]}, "run_times": {"this_property": ["r²SCAN+rVV10 single point with independent-particle optics (8 atoms, 250 k-points, 125 bands, k·p interpolation between the k-points): 86 s on 4 vCPUs (AMD EPYC)."]}}